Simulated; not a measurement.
{"formula": "SrLaCuSe3", "space_group": "Cmcm", "property": "electronic permittivity and Born charges", "method": {"name": "HSE06 perturbation theory, with the ions held, on the structure from r²SCAN+rVV10", "program": "dft", "known_error": "In our tests of HSE06 on 19 crystals without moments, the electronic permittivity was typically 2% from the measured one, and at worst 35% too low."}, "notes": ["The indices and the reflectance, at normal incidence, hold well below the gap and above the vibrations, and the polarisability is by Clausius and Mossotti's relation. A single permittivity is a mean over directions, and the single index and the reflectance follow from the mean electronic permittivity. The principal indices are listed lowest first, and the birefringence is their spread.", "Tensors have x along a and y in the plane of a and b, and a Born tensor is that of the atom at its site's listed position, with a row for each direction of the field. An element's sites are numbered in the structure's order.", "The structure's stability wasn't tested in HSE06.", "The remaining notes are on the crystal's structure and ground state.", "r²SCAN+rVV10 puts Cu's and Ag's filled d levels too high, so such a compound's gap is typically 0.6 to 1.1 eV too narrow, and can close."], "caution": "Some of these results are doubtful; see the notes after them.", "structure": {"cell": {"a": 4.183, "b": 13.425, "c": 11.145}, "sites": [["Sr", "4c", 0, 0.2503, 0.25], ["La", "4a", 0, 0, 0], ["Cu", "4c", 0, 0.5297, 0.25], ["Se", "4c", 0, 0.9225, 0.25], ["Se", "8f", 0, 0.3558, 0.5788]], "relaxed_in": "r²SCAN+rVV10", "starting_structure": "a calculated one from the Open Quantum Materials Database"}, "values": {"electronic_permittivity": 6.27, "refractive_index": 2.5, "principal_refractive_indices": [2.404, 2.552, 2.555], "birefringence": 0.151, "reflectance_below_the_gap": 0.184, "electronic_polarisability_Å3_per_formula_unit": 23.8, "electronic_permittivity_tensor": [[6.53, 0, 0], [0, 5.78, 0], [0, 0, 6.51]], "born_charges_e": [{"site": "Sr", "mean": 2.77, "tensor": [[2.72, 0, 0], [0, 3.19, 0], [0, 0, 2.39]]}, {"site": "La", "mean": 3.89, "tensor": [[4.36, 0, 0], [0, 2.6, 0.39], [0, 0.59, 4.7]]}, {"site": "Cu", "mean": 0.51, "tensor": [[0.66, 0, 0], [0, 0.51, 0], [0, 0, 0.34]]}, {"site": "Se1", "mean": -2.42, "tensor": [[-2.21, 0, 0], [0, -2.01, 0], [0, 0, -3.05]]}, {"site": "Se2", "mean": -2.37, "tensor": [[-2.77, 0, 0], [0, -2.15, 0.32], [0, 0.53, -2.19]]}]}, "ground_state": {"method": "r²SCAN+rVV10", "program": "dft", "energy_above_hull_meV_per_atom": 21, "magnetic_order": "none"}, "notes_on_the_results": {"notes": ["Those differ slightly, which adds to the error of any difference between the runs, and can by itself fail a check.", "The field's k-mesh was a little too coarse. So HSE06's response is corrected by two thirds of the change that r²SCAN shows from that mesh to a converged one, since HSE06's electronic permittivity changed by about that share in our tests. Uncorrected, the mean electronic permittivity is 6.15.", "The remaining notes are on the crystal's structure and ground state.", "The crystal lies 21 meV per atom above another structure of this formula, one built by analogy with a form of SrLaCuS₃, in space group Pnma."]}, "run_times": {"this_property": ["HSE06 single point (12 atoms, 20 k-points): 18 s on 16 vCPUs (AMD EPYC).", "HSE06 DFPT permittivity and Born charges with their ground state (12 atoms, 20 k-points): 23 min on 16 vCPUs (AMD EPYC).", "r²SCAN DFPT permittivity and Born charges with their ground state (12 atoms, 20 k-points): 71 s on 16 vCPUs (AMD EPYC).", "r²SCAN DFPT permittivity and Born charges with their ground state (12 atoms, 81 k-points, further k-points of its own for the field's response): 65 s on 16 vCPUs (AMD EPYC).", "Together these used 6.8 vCPU-hours."]}}